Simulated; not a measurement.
{"series": "Wet etching by HCl, with 3 further water molecules: Si(OSiH₃)–OSiH₃, with OH or F on the centre", "what_changes": "the number of F groups on the centre", "about": "These values are gathered from the members' own records, and the series may have further members that aren't given here. A pair of members is compared in the methods that have both. The methods disagree on it if two put it in opposite orders, each by more than any stated margin, and it's otherwise too close to tell if one is within that margin. Signs are counted likewise. A percentage is null where the mean size is within the margin. Agreement between methods doesn't show that they're right.", "quantities": [{"quantity": "the free-energy barrier at 25 °C, in kJ/mol, as the largest rise from the separate reactants, their complex or an intermediate", "methods_and_checks": ["Each cluster is a free molecule, whose name gives the bond that breaks after a dash, or as atoms 1 and 2 of its SMILES, and one step's rate isn't a film's etch rate. The functionals' values are def2-TZVPD single points by PySCF 2.15.1, in SMD water unless another continuum is named, on B3LYP-D4's structures, which a learned potential proposed, and with B3LYP-D4's vibrations. Any CCSD(T) is Psi4 1.11's DLPNO, with MP2's correction to the basis limit and ωB97M-V's solvation. The separate reactants are the cluster alone, and the etchant with its waters, each at 1 mol/L but for water, which is pure. Every method's barrier is along the path whose top is the lowest found by ωB97M-V, though it may start from a minimum beside that path, and every method's highest free energy is on that same path, which needn't be the lowest by the other methods. These calculations missed their check against measurements. ωB97M-V's barriers are 13 kJ/mol (17%) off on average for molecules in water, and order 49 of 53 clearly different pairs rightly, but its differences are about as far off as the measured ones are large. Against films' etch rates it's 27 kJ/mol (30%) off for Si, Ge and their compounds, and 44 (54%) too low for metals' oxides. It orders only 24 of 35 clear pairs of films rightly, and wrongly makes nitride faster than silica in dilute HF, and Ge slower than Si in H₂O₂.", "The etchant's parts start together, and the cost of bringing them together from a dilute bath is left out."], "members": [{"member": "Si(OSiH₃)(OH)₂–OSiH₃", "note": "Associative. Its zero leaves out the coming together of Cl⁻ and H₃O⁺ from a dilute bath, whose free energy is +22 kJ/mol by ωB97M-V at 1 mol/L, from three waters round each.", "ωB97M-V": 85.6, "PBE0-D3(BJ)": 93.3, "r²SCAN-D4": 94.5, "LC-ωPBE-D3(BJ)": 89.2, "ωB97M-V in C-PCM": 84.1}, {"member": "Si(OSiH₃)F₂–OSiH₃", "note": "Associative. Its zero leaves out the coming together of Cl⁻ and H₃O⁺ from a dilute bath, whose free energy is +22 kJ/mol by ωB97M-V at 1 mol/L, from three waters round each.", "ωB97M-V": 89.6, "PBE0-D3(BJ)": 104.0, "r²SCAN-D4": 99.6, "LC-ωPBE-D3(BJ)": 93.5, "CCSD(T)": 102.5, "ωB97M-V in C-PCM": 97.2}], "agreement": {"margin": 4.0, "all methods": {"on_each_member's_sign": {"agree": 2, "disagree": 0}, "on_each_pair's_order": {"agree": 0, "disagree": 0, "too_close_to_tell": 1}}, "PBE0-D3(BJ) against ωB97M-V": {"on_each_member's_sign": {"agree": 2, "disagree": 0}, "on_each_pair's_order": {"agree": 0, "disagree": 0, "too_close_to_tell": 1}, "mean_difference": 11.1, "mean_absolute_difference_as_percent_of_the_mean_size": 12.6, "mean_absolute_difference_in_changes_between_members_as_percent_of_their_mean_size": null}, "r²SCAN-D4 against ωB97M-V": {"on_each_member's_sign": {"agree": 2, "disagree": 0}, "on_each_pair's_order": {"agree": 0, "disagree": 0, "too_close_to_tell": 1}, "mean_difference": 9.45, "mean_absolute_difference_as_percent_of_the_mean_size": 10.8, "mean_absolute_difference_in_changes_between_members_as_percent_of_their_mean_size": null}, "LC-ωPBE-D3(BJ) against ωB97M-V": {"on_each_member's_sign": {"agree": 2, "disagree": 0}, "on_each_pair's_order": {"agree": 0, "disagree": 0, "too_close_to_tell": 1}, "mean_difference": 3.75, "mean_absolute_difference_as_percent_of_the_mean_size": 4.3, "mean_absolute_difference_in_changes_between_members_as_percent_of_their_mean_size": null}, "ωB97M-V in C-PCM against ωB97M-V": {"on_each_member's_sign": {"agree": 2, "disagree": 0}, "on_each_pair's_order": {"agree": 0, "disagree": 0, "too_close_to_tell": 1}, "mean_difference": 3.05, "mean_absolute_difference_as_percent_of_the_mean_size": 5.2, "mean_absolute_difference_in_changes_between_members_as_percent_of_their_mean_size": null}}}, {"quantity": "the path's highest free energy above the separate reactants at 25 °C, in kJ/mol", "methods_and_checks": ["Each cluster is a free molecule, whose name gives the bond that breaks after a dash, or as atoms 1 and 2 of its SMILES, and one step's rate isn't a film's etch rate. The functionals' values are def2-TZVPD single points by PySCF 2.15.1, in SMD water unless another continuum is named, on B3LYP-D4's structures, which a learned potential proposed, and with B3LYP-D4's vibrations. Any CCSD(T) is Psi4 1.11's DLPNO, with MP2's correction to the basis limit and ωB97M-V's solvation. The separate reactants are the cluster alone, and the etchant with its waters, each at 1 mol/L but for water, which is pure. Every method's barrier is along the path whose top is the lowest found by ωB97M-V, though it may start from a minimum beside that path, and every method's highest free energy is on that same path, which needn't be the lowest by the other methods. These calculations missed their check against measurements. ωB97M-V's barriers are 13 kJ/mol (17%) off on average for molecules in water, and order 49 of 53 clearly different pairs rightly, but its differences are about as far off as the measured ones are large. Against films' etch rates it's 27 kJ/mol (30%) off for Si, Ge and their compounds, and 44 (54%) too low for metals' oxides. It orders only 24 of 35 clear pairs of films rightly, and wrongly makes nitride faster than silica in dilute HF, and Ge slower than Si in H₂O₂.", "The etchant's parts start together, and the cost of bringing them together from a dilute bath is left out."], "members": [{"member": "Si(OSiH₃)(OH)₂–OSiH₃", "ωB97M-V": 85.6, "PBE0-D3(BJ)": 93.3, "r²SCAN-D4": 94.5, "LC-ωPBE-D3(BJ)": 89.2, "ωB97M-V in C-PCM": 84.1}, {"member": "Si(OSiH₃)F₂–OSiH₃", "ωB97M-V": 89.6, "PBE0-D3(BJ)": 104.0, "r²SCAN-D4": 99.6, "LC-ωPBE-D3(BJ)": 93.5, "CCSD(T)": 102.5, "ωB97M-V in C-PCM": 97.2}], "agreement": {"margin": 4.0, "all methods": {"on_each_member's_sign": {"agree": 2, "disagree": 0}, "on_each_pair's_order": {"agree": 0, "disagree": 0, "too_close_to_tell": 1}}, "PBE0-D3(BJ) against ωB97M-V": {"on_each_member's_sign": {"agree": 2, "disagree": 0}, "on_each_pair's_order": {"agree": 0, "disagree": 0, "too_close_to_tell": 1}, "mean_difference": 11.1, "mean_absolute_difference_as_percent_of_the_mean_size": 12.6, "mean_absolute_difference_in_changes_between_members_as_percent_of_their_mean_size": null}, "r²SCAN-D4 against ωB97M-V": {"on_each_member's_sign": {"agree": 2, "disagree": 0}, "on_each_pair's_order": {"agree": 0, "disagree": 0, "too_close_to_tell": 1}, "mean_difference": 9.45, "mean_absolute_difference_as_percent_of_the_mean_size": 10.8, "mean_absolute_difference_in_changes_between_members_as_percent_of_their_mean_size": null}, "LC-ωPBE-D3(BJ) against ωB97M-V": {"on_each_member's_sign": {"agree": 2, "disagree": 0}, "on_each_pair's_order": {"agree": 0, "disagree": 0, "too_close_to_tell": 1}, "mean_difference": 3.75, "mean_absolute_difference_as_percent_of_the_mean_size": 4.3, "mean_absolute_difference_in_changes_between_members_as_percent_of_their_mean_size": null}, "ωB97M-V in C-PCM against ωB97M-V": {"on_each_member's_sign": {"agree": 2, "disagree": 0}, "on_each_pair's_order": {"agree": 0, "disagree": 0, "too_close_to_tell": 1}, "mean_difference": 3.05, "mean_absolute_difference_as_percent_of_the_mean_size": 5.2, "mean_absolute_difference_in_changes_between_members_as_percent_of_their_mean_size": null}}}, {"quantity": "the free energy of the whole reaction with the neutral reagent, between separate molecules with no explicit water at 25 °C, in kJ/mol", "methods_and_checks": ["Each cluster is a free molecule, whose name gives the bond that breaks after a dash, or as atoms 1 and 2 of its SMILES, and one step's rate isn't a film's etch rate. The functionals' values are def2-TZVPD single points by PySCF 2.15.1, in SMD water unless another continuum is named, on B3LYP-D4's structures, which a learned potential proposed, and with B3LYP-D4's vibrations. Any CCSD(T) is Psi4 1.11's DLPNO, with MP2's correction to the basis limit and ωB97M-V's solvation. The separate reactants are the cluster alone, and the etchant with its waters, each at 1 mol/L but for water, which is pure.", "Against eight measured equilibria, ωB97M-V's net reactions are 28 kJ/mol (109%) too favourable for the four in which HF replaces a borate's OH, and 6 (47%) off on average for the rest."], "members": [{"member": "Si(OSiH₃)(OH)₂–OSiH₃", "ωB97M-V": 17.8, "PBE0-D3(BJ)": 13.5, "r²SCAN-D4": 16.8, "LC-ωPBE-D3(BJ)": 18.3, "CCSD(T)": 20.2, "ωB97M-V in C-PCM": 24.0}, {"member": "Si(OSiH₃)F₂–OSiH₃", "ωB97M-V": 29.8, "PBE0-D3(BJ)": 26.6, "r²SCAN-D4": 28.9, "LC-ωPBE-D3(BJ)": 30.9, "CCSD(T)": 32.6, "ωB97M-V in C-PCM": 36.3}], "agreement": {"margin": 4.0, "all methods": {"on_each_member's_sign": {"agree": 2, "disagree": 0}, "on_each_pair's_order": {"agree": 1, "disagree": 0}}, "PBE0-D3(BJ) against ωB97M-V": {"on_each_member's_sign": {"agree": 2, "disagree": 0}, "on_each_pair's_order": {"agree": 1, "disagree": 0}, "mean_difference": -3.75, "mean_absolute_difference_as_percent_of_the_mean_size": 15.8, "mean_absolute_difference_in_changes_between_members_as_percent_of_their_mean_size": 9.2}, "r²SCAN-D4 against ωB97M-V": {"on_each_member's_sign": {"agree": 2, "disagree": 0}, "on_each_pair's_order": {"agree": 1, "disagree": 0}, "mean_difference": -0.95, "mean_absolute_difference_as_percent_of_the_mean_size": 4.0, "mean_absolute_difference_in_changes_between_members_as_percent_of_their_mean_size": 0.8}, "LC-ωPBE-D3(BJ) against ωB97M-V": {"on_each_member's_sign": {"agree": 2, "disagree": 0}, "on_each_pair's_order": {"agree": 1, "disagree": 0}, "mean_difference": 0.8, "mean_absolute_difference_as_percent_of_the_mean_size": 3.4, "mean_absolute_difference_in_changes_between_members_as_percent_of_their_mean_size": 5.0}, "CCSD(T) against ωB97M-V": {"on_each_member's_sign": {"agree": 2, "disagree": 0}, "on_each_pair's_order": {"agree": 1, "disagree": 0}, "mean_difference": 2.6, "mean_absolute_difference_as_percent_of_the_mean_size": 10.9, "mean_absolute_difference_in_changes_between_members_as_percent_of_their_mean_size": 3.3}, "ωB97M-V in C-PCM against ωB97M-V": {"on_each_member's_sign": {"agree": 2, "disagree": 0}, "on_each_pair's_order": {"agree": 1, "disagree": 0}, "mean_difference": 6.35, "mean_absolute_difference_as_percent_of_the_mean_size": 26.7, "mean_absolute_difference_in_changes_between_members_as_percent_of_their_mean_size": 2.5}}}]}